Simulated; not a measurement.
{"material": "amorphous SiO₂/largely crystalline HfO₂ with an oxide layer of 50% Ga and 50% In", "family": "dipole layers between amorphous silica and largely crystalline hafnia", "design": {"dopant": "Ga", "codopant": "In", "share": 50}, "added_cations_1e14_per_cm2": {"Ga": 3.63, "In": 3.63}, "method": "Learned potentials made this structure. NEP89 quenched the two films, and PET-MAD relaxed them, and then, with every mass set to 25 u, melted the middle of the stack at 5000 K, held it at 3200 K for 4.5 ps, cooled it to 1400 K in 9 ps and then to 100 K, and relaxed it. r²SCAN at 500 eV (PAW, Γ point, dipole correction) then relaxed it for up to 12 steps, towards 0.12 eV/Å. Atoms tagged 0 stayed where the potentials put them, and those tagged 2 moved as one body. The undoped stacks' and crystalline oxides' values were calculated beforehand in the DFT code, with the same PAW files. A threshold shift is the vacuum step of a blank, which is the same stack with a layer of HfO₂, less this stack's.", "check_against_measurements": "This method missed its check: for six elements, differences between mean shifts were 0.32 V off, where 0.25 was allowed and predicting no change gives 0.44. That supports a large change's direction, and not its size. The other quantities are unchecked. No measured shift was compared for Ga. No measured shift was compared for In.", "limits": "There is no silicon channel, gate metal or fixed charge, and the layer was put at the interface by hand. The potentials have no explicit long-range electrostatics. PET-MAD's energies favour large dipoles more than r²SCAN's do, so it probably exaggerates differences between layers. The slab's free faces can set its gap. The melt's height is fixed by an assumed volume for each oxide, which the added thickness mostly repeats.", "note": "This is one small glass. Its step scatters from glass to glass by 0.6 to 1.2 V, depending on the layer, so only the mean of many is a prediction. A state's shares are as the DFT code divides it among the atoms, and another division would give other shares.", "zero_of_the_shifts": "The blank only adds HfO₂ to HfO₂, which should shift nothing, yet its vacuum step lies 0.26 ± 0.05 V from that of the stack with no layer, for an unknown cause. So the zero of these shifts is unsure by about that much, and those from the blank were mostly more negative than the measured ones. This layer's mean shift is negative from the blank and positive from the stack with no layer, so the calculation doesn't show which way it moves a threshold.", "threshold_shift_of_all_cells_V": {"mean": -0.091, "standard_error": 0.069, "cells": 128, "mean_from_the_stack_with_no_layer": 0.173}, "r2SCAN": {"vacuum_step_hafnia_less_silica_eV": -2.335, "slab_gap_eV": 3.522, "highest_filled_state_shares": {"O": 0.96, "Si": 0.03, "Hf": 0.0, "In": 0.0, "Ga": 0.01}, "lowest_empty_state_shares": {"O": 0.54, "Si": 0.04, "Hf": 0.09, "In": 0.31, "Ga": 0.02}, "threshold_shift_V": 0.834, "largest_force_left_eV_per_angstrom": 0.112, "dopants": {"Ga": {"effective_coordination_number": 4.3, "oxygen_bond_angstrom": 1.855, "share_of_its_oxygens_on_Si": 0.6, "share_of_its_oxygens_on_Hf": 0.47}, "In": {"effective_coordination_number": 4.61, "oxygen_bond_angstrom": 2.128, "share_of_its_oxygens_on_Si": 0.5, "share_of_its_oxygens_on_Hf": 0.5}}, "Si_O_Si_bridges": 39, "oxygens_on_one_Si": 18, "O_O_bonds": 0}, "structure_from_the_learned_potentials": {"cell_angstrom": [10.5, 10.5, 29.0], "elements": "O Si O O O O Si O O O Si O O O Si O O Si O Si O Si O O O Si O Si Si O Si Si O O O O Si O O O O O Si O O O O O Si Si Si Si O O O O O O O O Si O O Si Si Si O O Si O Si O O Hf O Hf Hf Hf Hf O Hf O Hf Hf O O Hf O Hf O Hf O Hf O O Hf O O O Hf O Hf O O O O O O O O O O Hf O O O O O O O O O O O Hf Hf Hf O Hf O O Hf O O O O Hf O Hf O Hf O O O O O O In O Ga O In Ga In O O O O Ga O O In Ga O", "tags": "01010000100110100100010101110100001000111101111011010101101111101001001111221122122112121211222211111221222112212122211112221221111212111222212111111111111111111111", "positions_angstrom": [[2.121, 7.28, 5.418], [6.559, 9.251, 9.965], [10.264, 1.556, 8.153], [2.035, 10.248, 15.21], [2.691, 8.242, 7.908], [8.355, 8.876, 6.973], [4.831, 10.38, 6.302], [0.05, 10.174, 6.192], [7.48, 2.729, 10.72], [6.27, 8.581, 8.54], [0.687, 0.964, 6.929], [1.682, 1.246, 12.561], [1.318, 2.646, 10.242], [10.127, 7.461, 5.789], [9.169, 0.038, 14.218], [0.096, 8.623, 8.205], [5.405, 4.219, 6.568], [4.877, 5.597, 10.44], [1.073, 3.748, 7.758], [0.381, 2.865, 8.912], [3.674, 9.359, 5.723], [8.147, 5.276, 12.963], [3.021, 3.514, 5.895], [5.867, 1.064, 12.056], [0.8, 4.905, 5.434], [5.154, 4.173, 13.176], [8.496, 4.966, 11.432], [2.707, 9.108, 16.166], [0.868, 6.426, 6.002], [4.949, 4.319, 11.556], [1.425, 3.586, 6.183], [3.498, 0.993, 8.524], [4.831, 1.484, 5.828], [4.603, 10.494, 7.894], [9.526, 4.928, 13.763], [6.742, 6.724, 6.811], [9.913, 8.779, 6.743], [4.023, 2.496, 8.126], [1.315, 3.734, 12.85], [1.003, 6.166, 12.25], [7.409, 0.097, 9.746], [5.924, 6.562, 11.184], [6.857, 8.356, 7.055], [3.359, 6.125, 10.701], [2.566, 8.242, 12.226], [9.618, 3.757, 9.415], [5.661, 8.257, 13.253], [1.055, 6.288, 7.62], [2.115, 6.974, 11.359], [6.669, 7.594, 12.16], [1.317, 7.613, 8.51], [4.879, 9.337, 14.115], [0.813, 2.128, 5.78], [7.492, 8.53, 11.149], [2.126, 0.716, 7.672], [3.835, 10.306, 13.236], [9.805, 2.566, 11.768], [6.137, 9.443, 6.059], [7.727, 6.819, 13.14], [1.26, 7.418, 10.076], [0.944, 2.488, 11.846], [1.324, 5.534, 14.814], [4.22, 5.034, 14.189], [5.452, 5.758, 7.181], [8.843, 3.512, 10.794], [3.242, 7.932, 6.39], [4.287, 6.706, 6.574], [3.328, 0.85, 10.106], [4.372, 2.923, 6.583], [5.309, 5.519, 8.788], [0.642, 5.112, 13.403], [5.11, 9.246, 10.671], [3.187, 2.359, 18.803], [2.892, 4.734, 15.703], [2.597, 3.41, 21.561], [4.348, 4.824, 22.047], [0.5, 6.528, 17.262], [9.486, 0.491, 19.06], [4.347, 10.071, 22.06], [6.102, 5.936, 21.766], [6.01, 9.054, 19.35], [9.596, 3.406, 21.565], [0.847, 4.821, 22.047], [2.469, 8.745, 19.455], [0.898, 4.461, 19.972], [2.597, 0.684, 21.764], [9.07, 7.599, 19.689], [4.346, 8.697, 23.532], [8.092, 7.984, 16.479], [7.843, 3.449, 23.519], [6.511, 2.833, 19.59], [4.523, 7.603, 18.999], [9.598, 2.155, 23.149], [2.596, 8.658, 21.577], [4.344, 3.452, 23.518], [0.848, 10.07, 22.06], [7.956, 9.737, 19.958], [9.585, 5.935, 18.746], [8.515, 0.692, 17.424], [9.597, 3.847, 19.229], [2.168, 2.862, 15.658], [7.849, 4.822, 22.05], [0.847, 6.256, 23.578], [10.06, 9.504, 13.386], [4.348, 1.013, 23.577], [6.094, 3.412, 21.563], [6.095, 8.659, 21.577], [4.558, 1.13, 16.475], [7.764, 4.509, 19.976], [0.848, 1.012, 23.578], [0.85, 3.45, 23.517], [6.233, 3.867, 17.949], [2.598, 7.403, 23.156], [6.809, 6.23, 16.711], [7.853, 6.256, 23.58], [9.597, 0.679, 21.769], [6.099, 0.684, 21.766], [8.324, 2.071, 19.677], [3.923, 5.22, 17.394], [7.14, 7.25, 19.34], [1.834, 7.796, 16.414], [9.599, 5.934, 21.762], [9.596, 8.655, 21.575], [4.347, 6.257, 23.576], [5.553, 5.912, 18.424], [7.846, 10.069, 22.062], [6.098, 2.16, 23.147], [1.474, 4.758, 17.396], [2.706, 4.174, 19.063], [0.813, 9.94, 19.872], [7.08, 2.256, 15.444], [2.598, 2.16, 23.146], [0.171, 2.08, 18.521], [2.596, 5.936, 21.762], [9.384, 8.546, 17.999], [4.498, 4.78, 19.896], [6.666, 0.573, 16.632], [7.848, 1.01, 23.582], [9.599, 7.402, 23.156], [0.848, 8.697, 23.532], [6.099, 7.405, 23.158], [6.476, 9.127, 17.378], [7.843, 8.696, 23.533], [4.236, 10.039, 19.9], [5.94, 0.998, 18.64], [6.823, 4.417, 13.564], [8.257, 9.637, 15.308], [1.522, 9.732, 13.106], [2.929, 9.783, 17.68], [7.536, 1.02, 11.262], [4.864, 2.655, 13.77], [7.407, 4.213, 16.206], [4.39, 0.213, 11.392], [3.335, 1.422, 14.733], [5.896, 10.458, 14.712], [9.218, 3.786, 17.125], [1.291, 7.281, 19.046], [9.499, 6.77, 15.991], [6.449, 1.532, 13.784], [8.109, 0.785, 13.14], [4.086, 8.678, 15.371], [0.135, 2.388, 16.423], [4.009, 0.869, 18.226], [10.01, 1.212, 14.936]]}, "structure_after_r2SCAN": {"cell_angstrom": [10.5, 10.5, 29.0], "elements": "O Si O O O O Si O O O Si O O O Si O O Si O Si O Si O O O Si O Si Si O Si Si O O O O Si O O O O O Si O O O O O Si Si Si Si O O O O O O O O Si O O Si Si Si O O Si O Si O O Hf O Hf Hf Hf Hf O Hf O Hf Hf O O Hf O Hf O Hf O Hf O O Hf O O O Hf O Hf O O O O O O O O O O Hf O O O O O O O O O O O Hf Hf Hf O Hf O O Hf O O O O Hf O Hf O Hf O O O O O O In O Ga O In Ga In O O O O Ga O O In Ga O", "tags": "01010000100110100100010101110100001000111101111011010101101111101001001111221122122112121211222211111221222112212122211112221221111212111222212111111111111111111111", "positions_angstrom": [[2.121, 7.28, 5.418], [6.61, 9.304, 9.907], [10.264, 1.556, 8.153], [1.923, 10.218, 14.911], [2.691, 8.242, 7.908], [8.355, 8.876, 6.973], [4.831, 10.38, 6.302], [0.05, 10.174, 6.192], [7.498, 2.913, 10.499], [6.27, 8.581, 8.54], [0.687, 0.964, 6.929], [1.752, 1.39, 12.544], [1.321, 2.679, 10.238], [10.127, 7.461, 5.789], [9.147, 0.078, 13.707], [0.096, 8.623, 8.205], [5.405, 4.219, 6.568], [4.878, 5.625, 10.391], [1.073, 3.748, 7.758], [0.381, 2.865, 8.912], [3.674, 9.359, 5.723], [8.14, 5.391, 12.829], [3.021, 3.514, 5.895], [5.771, 1.377, 11.773], [0.8, 4.905, 5.434], [5.121, 4.266, 13.037], [8.496, 5.12, 11.301], [2.68, 9.202, 15.915], [0.868, 6.426, 6.002], [4.971, 4.317, 11.42], [1.425, 3.586, 6.183], [3.498, 0.993, 8.524], [4.831, 1.484, 5.828], [4.603, 10.494, 7.894], [9.486, 4.964, 13.644], [6.742, 6.724, 6.811], [9.913, 8.779, 6.743], [4.023, 2.496, 8.126], [1.327, 3.844, 12.837], [0.958, 6.236, 12.172], [7.399, 0.157, 9.572], [5.923, 6.587, 11.152], [6.857, 8.356, 7.055], [3.354, 6.132, 10.668], [2.633, 8.225, 12.237], [9.68, 3.856, 9.351], [5.658, 8.261, 13.171], [1.055, 6.288, 7.62], [2.141, 7.0, 11.332], [6.678, 7.667, 12.062], [1.317, 7.613, 8.51], [4.883, 9.406, 13.942], [0.813, 2.128, 5.78], [7.545, 8.558, 11.049], [2.126, 0.716, 7.672], [3.859, 10.37, 13.062], [9.799, 2.745, 11.731], [6.137, 9.443, 6.059], [7.757, 6.929, 13.067], [1.288, 7.505, 10.08], [0.936, 2.605, 11.832], [1.274, 5.673, 14.742], [4.162, 5.186, 13.946], [5.452, 5.758, 7.181], [8.864, 3.658, 10.7], [3.242, 7.932, 6.39], [4.287, 6.706, 6.574], [3.221, 0.801, 10.078], [4.372, 2.923, 6.583], [5.309, 5.519, 8.788], [0.594, 5.214, 13.337], [5.197, 9.317, 10.678], [3.322, 2.436, 18.491], [2.876, 4.702, 15.463], [2.618, 3.506, 21.101], [4.368, 4.92, 21.587], [0.459, 6.547, 16.841], [9.515, 0.584, 18.667], [4.368, 10.168, 21.6], [6.122, 6.032, 21.306], [6.056, 9.077, 18.913], [9.617, 3.502, 21.105], [0.868, 4.918, 21.587], [2.408, 8.746, 18.985], [0.89, 4.548, 19.56], [2.618, 0.78, 21.304], [9.226, 7.682, 19.218], [4.367, 8.794, 23.072], [8.097, 8.052, 15.996], [7.864, 3.545, 23.06], [6.502, 2.935, 19.147], [4.525, 7.658, 18.54], [9.619, 2.252, 22.689], [2.617, 8.754, 21.117], [4.364, 3.548, 23.058], [0.869, 10.166, 21.6], [7.986, 9.841, 19.507], [9.52, 5.96, 18.239], [8.656, 0.793, 16.946], [9.611, 3.929, 18.779], [2.054, 2.876, 15.45], [7.87, 4.918, 21.59], [0.868, 6.352, 23.118], [10.018, 9.637, 12.744], [4.369, 1.109, 23.117], [6.115, 3.508, 21.103], [6.116, 8.756, 21.117], [4.536, 1.174, 16.106], [7.748, 4.604, 19.516], [0.869, 1.108, 23.119], [0.871, 3.547, 23.058], [6.264, 3.927, 17.486], [2.618, 7.499, 22.696], [6.827, 6.309, 16.288], [7.874, 6.352, 23.12], [9.618, 0.775, 21.309], [6.12, 0.78, 21.306], [8.324, 2.168, 19.217], [3.984, 5.216, 17.037], [7.191, 7.331, 18.898], [1.918, 7.886, 16.412], [9.619, 6.03, 21.302], [9.616, 8.752, 21.115], [4.368, 6.353, 23.116], [5.638, 5.98, 18.01], [7.867, 10.166, 21.602], [6.118, 2.256, 22.687], [1.551, 4.884, 17.147], [2.75, 4.212, 18.741], [0.831, 10.05, 19.435], [7.152, 2.312, 15.093], [2.619, 2.257, 22.686], [0.203, 2.168, 18.143], [2.617, 6.032, 21.302], [9.384, 8.615, 17.514], [4.576, 4.841, 19.484], [6.703, 0.69, 16.294], [7.868, 1.107, 23.122], [9.62, 7.498, 22.696], [0.868, 8.794, 23.072], [6.12, 7.501, 22.698], [6.548, 9.228, 16.951], [7.864, 8.792, 23.074], [4.264, 10.093, 19.457], [6.0, 1.088, 18.227], [6.808, 4.536, 13.427], [8.346, 9.641, 14.812], [1.497, 9.797, 12.813], [2.849, 9.977, 17.364], [7.448, 1.208, 10.982], [4.824, 2.778, 13.674], [7.449, 4.305, 15.776], [4.407, 0.29, 11.282], [3.184, 1.495, 14.431], [5.963, 10.514, 14.424], [9.267, 3.854, 16.668], [0.952, 7.426, 18.862], [9.531, 6.861, 15.533], [6.392, 1.626, 13.512], [8.014, 0.856, 12.768], [4.082, 8.782, 15.199], [-0.046, 2.256, 16.032], [4.041, 0.919, 17.878], [10.048, 1.226, 14.39]]}, "run_times": ["melt and quench of 2 cells with the learned potential PET-MAD, 64 runs (164 atoms): 2,065 to 4,685 s each on 4 vCPUs (AMD EPYC, Intel Xeon).", "r²SCAN relaxation, 128 runs (164 atoms): 97 to 764 s each on 16 vCPUs (AMD EPYC, Intel Xeon).", "HSE06 single point, 4 runs (164 atoms): 404 to 773 s each on 16 vCPUs (AMD EPYC, Intel Xeon)."]}